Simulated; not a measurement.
{"formula": "GaVSe3", "space_group": "P2_1/m", "property": "electric field gradients and quadrupole couplings", "method": {"name": "r²SCAN+rVV10", "program": "dft", "known_error": "In our tests on 74 crystals, none a known magnet or with a U, 83 quadrupole couplings lay typically 10% from the measured ones, but small ones can be far off, and in four salts with nearly degenerate d orbitals Fe's Mössbauer splittings were mostly 1.6 to 3 times too large."}, "notes": ["The gradients are for atoms at rest. Vzz is the tensor's principal value of largest size. A coupling is the size of eQVzz/h, for the isotope's tabulated quadrupole moment Q (Stone, IAEA, INDC(NDS)-0833, 2021). A site's number counts its element's sites in the structure's order.", "The gradients are those of the magnetic state, whose order, uneven filling of the orbitals or slight distortion can give a site a gradient or an asymmetry that the structure's symmetry forbids. Where it makes a site's atoms differ, the largest is given. An NQR line leaves out the hyperfine field of that order, which would split it.", "The remaining notes are on the crystal's structure and ground state.", "Without a U, the gap in r²SCAN+rVV10 of a compound with moments on an open d shell can be several times too narrow.", "r²SCAN+rVV10 can choose the wrong magnetic order, or give one to a crystal that really has none."], "caution": "The crystal's structure or ground state is in some doubt; see the notes after the results.", "values": {"sites": {"Ga": {"Vzz_1e21_V_per_m2": 12.2, "asymmetry": 0.35, "Vzz_axis": "at 76° to its shortest bond (to Se)", "isotope": "69Ga", "quadrupole_coupling_size_MHz": 50.3, "highest_NQR_line_MHz": 25.6}, "V": {"Vzz_1e21_V_per_m2": 3.92, "asymmetry": 0.1, "isotope": "51V", "quadrupole_coupling_size_MHz": 4.92, "highest_NQR_line_MHz": 1.05}, "Se1": {"Vzz_1e21_V_per_m2": -13.7, "asymmetry": 0.7}, "Se2": {"Vzz_1e21_V_per_m2": 22.7, "asymmetry": 0.43}, "Se3": {"Vzz_1e21_V_per_m2": 3.52, "asymmetry": 0.2}}}, "structure": {"cell": {"a": 6.265, "b": 3.747, "c": 9.885, "beta": 96.38}, "sites": [["Ga", "2e", 0.0127, 0.25, 0.2729], ["V", "2e", 0.4714, 0.25, 0.863], ["Se", "2e", 0.1694, 0.25, 0.6437], ["Se", "2e", 0.3857, 0.25, 0.2811], ["Se", "2e", 0.7633, 0.25, 0.0454]], "relaxed_in": "r²SCAN+rVV10", "starting_structure": "a calculated one from the Alexandria database"}, "ground_state": {"method": "r²SCAN+rVV10", "program": "dft", "energy_above_hull_meV_per_atom": 74, "magnetic_order": "antiferromagnetic"}, "notes_on_the_results": {"notes": ["By Löwdin's projections, Ga's p orbital along the axis of Vzz holds 0.49 electrons, and the two across it 0.60 each on average. These counts move charge from anions to cations, so they compare only between sites with like neighbours, and to about 0.03 electron. In our tests an imbalance of under 0.2 electron followed the gradient poorly.", "The remaining notes are on the crystal's structure and ground state.", "Another structure of this formula, one built by analogy with a form of GaCrSe₃, in space group Pnma, lies 42 meV per atom below the crystal."]}, "run_times": {"this_property": ["r²SCAN+rVV10 single point with electric field gradients (20 atoms, 96 k-points, spin-polarised): 54 s on 16 vCPUs (AMD EPYC).", "r²SCAN+rVV10 single point (20 atoms, 96 k-points, spin-polarised): 47 s on 16 vCPUs (AMD EPYC).", "Together these used 27 vCPU-minutes."]}}